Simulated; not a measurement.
{"formula": "Na2TlGdO4", "space_group": "Fmmm", "property": "altermagnetism and spin splitting", "method": {"name": "r²SCAN", "program": "dft", "known_error": "Its classing of a given order agreed with a second analysis for all 137 antiferromagnets in our tests, so it is as sure as the calculated order and structure."}, "notes": ["These values belong to the calculated collinear order, which may well not be the real one, and another order would have others.", "The values leave out spin–orbit coupling.", "The remaining notes are on the crystal's structure and ground state.", "The gap in r²SCAN is typically 20 to 30% too narrow, by our tests.", "r²SCAN can choose the wrong magnetic order, or give one to a crystal that really has none."], "structure": {"cell": {"a": 6.724, "b": 9.683, "c": 13.542}, "sites": [["Na", "8e", 0.25, 0.25, 0], ["Na", "8i", 0, 0, 0.1141], ["Tl", "8f", 0.25, 0.25, 0.25], ["Gd", "8i", 0, 0, 0.3759], ["O", "8d", 0.25, 0, 0.25], ["O", "8g", 0.2786, 0, 0], ["O", "16m", 0, 0.2418, 0.363]], "relaxed_in": "r²SCAN", "starting_structure": "a calculated one, made by putting other elements into a structure from the Materials Project or the Crystallography Open Database and relaxing it with the learned potential PET-OMat"}, "values": {"is_altermagnet": false, "largest_spin_moment_within_a_sphere_μB": 6.83}, "ground_state": {"method": "r²SCAN", "program": "dft", "energy_above_hull_meV_per_atom": 28, "magnetic_order": "antiferromagnetic"}, "notes_on_the_results": {"notes": ["In the calculated order, spins are opposed in all of the Gd–Gd pairs at 3.36 Å and in all at 4.79 Å. The real crystal's pattern can be another.", "It isn't an altermagnet, since an inversion takes one spin's atoms to the other's, which makes the two spins' bands the same at every k-point. None of the orders that were searched is one."]}}